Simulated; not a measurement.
{"subject": "A step of wet etching: the Ge–Ge bond of GeH₂–Ge on an edge of a ten-atom cage cut from germanium and capped with H, as on a (100) face, attacked in water by water, with 3 further water molecules", "context": "The cluster is a free molecule that stands for one site of germanium, with no lattice to hold it. The etchant is met in rinses and every aqueous bath. Clusters and etchants are crossed systematically, so this needn't be a workable etch, and one step's rate isn't a film's etch rate.", "cluster_smiles": "[GeH2]1[GeH]2[GeH2][GeH]3[GeH2][GeH]1[GeH2][GeH:2]([GeH2]2)[GeH2:1]3", "etchant_smiles": "[OH2:3]", "numbered_atoms": "1 is the centre, 2 leaves it, and 3 or an atom like it attacks. Protons on N, O, S and halogens are free to move, so the names are of the starting forms.", "total_charge": 0, "method": {"search": "A learned potential (OrbMol-v2), with a correction for the solvent that we fitted to DFT, searched at random for the complexes, intermediates and saddles, with protons passing directly or by way of the other molecules. It kept only paths on which the named etchant breaks the named bond, though a water may bind the centre too, and which leave the cluster's other bonds whole. So an attack by another of the molecules, on another bond or on a capping group may be faster. Most of that search ran on a quicker network that we taught to copy the potential, which then refined the lowest. All structures are closed shells, so no path by way of radicals, or of the solid's own electrons and holes, was searched.", "structures_and_vibrations": "B3LYP-D4 in PySCF, in a C-PCM continuum of water with SMD's radii (but at least 2 Å for metals), then converged the lowest candidates, followed each saddle downhill to both its ends by relaxations in short steps, and gave the vibrations, by differences of its forces. Its basis is def2-SVP on H to F, and def2-TZVP on heavier atoms without the main groups' f functions, with diffuse functions on N, chalcogens and halogens. Every structure, vibration and energy here is from DFT or beyond. ", "energies": "Final energies are single points by PySCF, in the def2-TZVPD basis with density fitting, in SMD's continuum of water at 25 °C, with SMD18's radii for Br and I and at least 2 Å for each metal. Elements past Kr have def2's scalar-relativistic core potentials, and there is no other relativity, no spin–orbit coupling and no counterpoise correction. The second continuum is C-PCM, with 1.2 times the van der Waals radii (1.32 Å for H, and at least 2.4 Å for metals) and no surface tensions. The values in a vacuum are on the same structures. There most ions with two or more negative charges don't bind their last electrons, which only the basis holds in.", "charges_and_bond_orders": "Charges, Wiberg's bond orders (both in intrinsic atomic orbitals) and frontier levels are ωB97M-V's in SMD. Atoms are numbered by their lines in that point's own structure, and angles are in degrees.", "free_energies": "A free energy adds to each method's energy the zero-point and thermal terms of a rigid rotor and harmonic oscillator, with Grimme's free-rotor entropy for soft modes, at 1 mol/L. Each state is the lowest arrangement that was found for it, with no symmetry number or entropy of conformers, so values are for one bond. Changes of conformer and of hydrogen bonds, the moves of protons away from an intermediate's centre or within the reactants' and products' complexes, and a metal's uptake of water are all taken to be fast.", "barriers_and_rates": "The barrier is the largest rise in free energy along the path, from the separate reactants, their complex, or any intermediate that is reached before that rise's top. B3LYP-D4, with estimated thermal terms, judges which minima off the path are so reached. But where such a minimum seemed deep enough to raise the barrier, and its way in lay within about 30 kJ/mol of that top, ωB97M-V at 25 °C settles it for all methods. Every method's barrier is along the path that is lowest by ωB97M-V, which needn't be its own lowest. Rates are Eyring's, with no tunnelling or recrossing. The continuum is that of pure water at 25 °C at every temperature, which is a rough stand-in for a hot or concentrated bath, and its own entropy is counted in the energy. Bringing molecules together costs a gas's entropy here, so a barrier from the separate reactants probably grows too fast with temperature, by roughly 15 kJ/mol in 100 K, and these rates give no reliable activation energy."}, "known_errors": "These calculations missed their check against measurements, in every method. On 31 measured rates of molecules in water, ωB97M-V's barriers are 13 kJ/mol (17%) off on average, which is over a hundredfold in rate. It orders 49 of 53 clearly different pairs of molecules' rates rightly, but its differences are about as far off as the measured ones are large. Against 19 etch rates of Si, Ge and their compounds, each taken as one site's barrier, it's 27 kJ/mol (30%) off, and orders only 16 of 21 clear pairs rightly, so it doesn't predict selectivities. Its 22 activation energies are 30 kJ/mol (51%) too low on average. No molecule tested an oxidation, fluoride's attack on Si, or any bond of Si or Ge but Si–O, and nothing tested HfO₂, ZrO₂, a low-k film or any III–V compound but AlN. For bonds of Ge, ωB97M-V rightly makes SiGe slower than Si in TMAH, but with a barrier 40 kJ/mol (46%) too high. That of Ge in H₂O₂ is 57 (83%) too high, which wrongly makes it slower than Si there, though it really etches far faster. In our own tests, three new searches in place of the one, with an earlier and less thorough way of following them up, moved 102 barriers by 4 kJ/mol (6%) on average, 13 of them by over 10, and by at most 26. Converging and vibrating the structures again in a triple-zeta basis on every atom moved 21 smaller cases' barriers by 1.2 kJ/mol (1.4%) on average, and by at most 4. The forces leave out the grid's response. Adding it, on a finer grid, moved 34 structures' free energies by 0.3 kJ/mol on average (0.4% of a typical barrier), and by at most 3.", "separate_reactants": {"about": "The zero of every level is the cluster alone at 1 mol/L, and the etchant together with its waters at 13.8 mol/L, which is pure water's 55.3 shared among such clusters, each in the continuum.", "cluster": {"centre": "Ge10", "centre's_charge": 0.17, "centre's_neighbours": [{"atoms": "Ge10–Ge8", "group": "GeH(Ge)(Ge), which leaves", "length_ang": 2.441, "bond_order": 0.98, "charge": 0.04}, {"atoms": "Ge10–Ge4", "group": "GeH(Ge)(Ge)", "length_ang": 2.441, "bond_order": 0.98, "charge": 0.04, "angle_from_the_leaving_atom": 110}, {"atoms": "Ge10–H25", "group": "H", "length_ang": 1.55, "bond_order": 0.96, "charge": -0.08, "angle_from_the_leaving_atom": 110}, {"atoms": "Ge10–H26", "group": "H", "length_ang": 1.55, "bond_order": 0.96, "charge": -0.08, "angle_from_the_leaving_atom": 110}], "highest_filled_eV": -8.899, "lowest_empty_eV": 0.932}, "etchant_with_its_waters": {"molecules": "4 H₂O", "highest_filled_eV": -11.552}}, "mechanism": "direct: no adduct of the new group was found to lie on the path", "lowest_path_found": [{"point": "the reactants' complex", "molecules": "Ge₁₀H₁₆ + 4 H₂O", "free_energy_at_25_C_kJ_per_mol": {"ωB97M-V": 16.5, "PBE0-D3(BJ)": 15.0, "r²SCAN-D4": 16.9, "LC-ωPBE-D3(BJ)": 14.3, "ωB97M-V in C-PCM": 33.1}, "energy_without_thermal_terms_by_ωB97M-V_kJ_per_mol": -27.7, "centre": "Ge10", "centre's_charge": 0.16, "centre's_neighbours": [{"atoms": "Ge10–Ge8", "group": "GeH(Ge)(Ge), which leaves", "length_ang": 2.44, "bond_order": 0.98, "charge": 0.04}, {"atoms": "Ge10–Ge4", "group": "GeH(Ge)(Ge)", "length_ang": 2.44, "bond_order": 0.98, "charge": 0.03, "angle_from_the_leaving_atom": 110}, {"atoms": "Ge10–H29", "group": "H", "length_ang": 1.543, "bond_order": 0.96, "charge": -0.08, "angle_from_the_leaving_atom": 111}, {"atoms": "Ge10–H30", "group": "H", "length_ang": 1.551, "bond_order": 0.96, "charge": -0.08, "angle_from_the_leaving_atom": 109}]}, {"point": "held point 1", "what": "No lower saddle was found for this part, in which Ge10–O11 forms, Ge10–Ge8 breaks and H31 moves from O11 to O12. In its place this is the structure relaxed with Ge8–Ge10 held apart, from which DFT falls to the bonded side when it's let go.", "force_left_on_that_bond_eV_per_ang": 0.12, "free_energy_at_25_C_kJ_per_mol": {"ωB97M-V": 164.6, "PBE0-D3(BJ)": 165.2, "r²SCAN-D4": 159.3, "LC-ωPBE-D3(BJ)": 189.1, "ωB97M-V in C-PCM": 174.3}, "energy_without_thermal_terms_by_ωB97M-V_kJ_per_mol": 126.7, "centre": "Ge10", "centre's_charge": 0.69, "centre's_neighbours": [{"atoms": "Ge10–Ge8", "group": "GeH(Ge)(Ge), which leaves", "length_ang": 4.396, "bond_order": 0, "charge": -0.42}, {"atoms": "Ge10–Ge4", "group": "GeH(Ge)(Ge)", "length_ang": 2.446, "bond_order": 0.96, "charge": 0.01, "angle_from_the_leaving_atom": 76}, {"atoms": "Ge10–O11", "group": "OH", "length_ang": 1.874, "bond_order": 0.66, "charge": -0.81, "hydrogen_bonds_accepted": 1, "angle_from_the_leaving_atom": 171}, {"atoms": "Ge10–H29", "group": "H", "length_ang": 1.538, "bond_order": 0.95, "charge": -0.09, "angle_from_the_leaving_atom": 71}, {"atoms": "Ge10–H30", "group": "H", "length_ang": 1.543, "bond_order": 0.94, "charge": -0.09, "angle_from_the_leaving_atom": 81}]}, {"point": "intermediate 1", "what": "an intermediate with the bond broken and a new group on the centre", "molecules": "Ge₁₀H₁₇O⁻ + H₃O⁺ + 2 H₂O", "free_energy_at_25_C_kJ_per_mol": {"ωB97M-V": 153.1, "PBE0-D3(BJ)": 146.7, "r²SCAN-D4": 142.0, "LC-ωPBE-D3(BJ)": 171.8, "ωB97M-V in C-PCM": 167.5}, "energy_without_thermal_terms_by_ωB97M-V_kJ_per_mol": 107.8, "centre": "Ge10", "centre's_charge": 0.68, "centre's_neighbours": [{"atoms": "Ge10–Ge8", "group": "GeH(Ge)(Ge), which leaves", "length_ang": 4.193, "bond_order": 0, "charge": -0.38}, {"atoms": "Ge10–Ge4", "group": "GeH(Ge)(Ge)", "length_ang": 2.443, "bond_order": 0.96, "charge": 0.0, "angle_from_the_leaving_atom": 84}, {"atoms": "Ge10–O11", "group": "OH", "length_ang": 1.855, "bond_order": 0.69, "charge": -0.8, "hydrogen_bonds_accepted": 1, "angle_from_the_leaving_atom": 49}, {"atoms": "Ge10–H29", "group": "H", "length_ang": 1.544, "bond_order": 0.94, "charge": -0.09, "angle_from_the_leaving_atom": 81}, {"atoms": "Ge10–H30", "group": "H", "length_ang": 1.543, "bond_order": 0.95, "charge": -0.09, "angle_from_the_leaving_atom": 150}]}, {"point": "saddle 1", "what": "Between the two ends of its descents, H38 moves from O13 to O14.", "unstable_mode_per_cm": "588i", "that_mode_mostly_changes": ["O14–H38", "O13–H38"], "free_energy_at_25_C_kJ_per_mol": {"ωB97M-V": 146.4, "PBE0-D3(BJ)": 140.3, "r²SCAN-D4": 134.7, "LC-ωPBE-D3(BJ)": 163.6, "ωB97M-V in C-PCM": 156.2}, "energy_without_thermal_terms_by_ωB97M-V_kJ_per_mol": 111.6, "note": "By ωB97M-V, with the thermal terms, it lies under a neighbouring minimum, and so is no barrier from that side.", "centre": "Ge10", "centre's_charge": 0.68, "centre's_neighbours": [{"atoms": "Ge10–Ge8", "group": "GeH(Ge)(Ge), which leaves", "length_ang": 4.217, "bond_order": 0, "charge": -0.37}, {"atoms": "Ge10–Ge4", "group": "GeH(Ge)(Ge)", "length_ang": 2.443, "bond_order": 0.96, "charge": 0.01, "angle_from_the_leaving_atom": 83}, {"atoms": "Ge10–O14", "group": "OH", "length_ang": 1.88, "bond_order": 0.64, "charge": -0.74, "hydrogen_bonds_accepted": 1, "angle_from_the_leaving_atom": 48}, {"atoms": "Ge10–H29", "group": "H", "length_ang": 1.541, "bond_order": 0.95, "charge": -0.08, "angle_from_the_leaving_atom": 82}, {"atoms": "Ge10–H30", "group": "H", "length_ang": 1.541, "bond_order": 0.95, "charge": -0.08, "angle_from_the_leaving_atom": 148}], "other_changing_bonds": [{"atoms": "O13–H38", "length_ang": 1.205, "bond_order": 0.42}, {"atoms": "O14–H38", "length_ang": 1.21, "bond_order": 0.42}]}, {"point": "intermediate 2", "what": "an intermediate with the bond broken and a new group on the centre", "molecules": "Ge₁₀H₁₈O + 3 H₂O", "free_energy_at_25_C_kJ_per_mol": {"ωB97M-V": 145.4, "PBE0-D3(BJ)": 141.5, "r²SCAN-D4": 137.6, "LC-ωPBE-D3(BJ)": 163.5, "ωB97M-V in C-PCM": 161.2}, "energy_without_thermal_terms_by_ωB97M-V_kJ_per_mol": 107.4, "centre": "Ge10", "centre's_charge": 0.67, "centre's_neighbours": [{"atoms": "Ge10–Ge8", "group": "GeH(Ge)(Ge), which leaves", "length_ang": 4.215, "bond_order": 0, "charge": -0.35}, {"atoms": "Ge10–Ge4", "group": "GeH(Ge)(Ge)", "length_ang": 2.442, "bond_order": 0.96, "charge": 0.02, "angle_from_the_leaving_atom": 84}, {"atoms": "Ge10–O11", "group": "OH₂", "length_ang": 1.908, "bond_order": 0.59, "charge": -0.68, "hydrogen_bonds_accepted": 0, "angle_from_the_leaving_atom": 46}, {"atoms": "Ge10–H29", "group": "H", "length_ang": 1.538, "bond_order": 0.96, "charge": -0.07, "angle_from_the_leaving_atom": 81}, {"atoms": "Ge10–H30", "group": "H", "length_ang": 1.539, "bond_order": 0.96, "charge": -0.07, "angle_from_the_leaving_atom": 145}]}, {"point": "saddle 2", "what": "Between the two ends of its descents, H37 moves from O14 to Ge8.", "unstable_mode_per_cm": "1417i", "that_mode_mostly_changes": ["O14–H37", "Ge8–H37"], "free_energy_at_25_C_kJ_per_mol": {"ωB97M-V": 149.4, "PBE0-D3(BJ)": 143.2, "r²SCAN-D4": 134.7, "LC-ωPBE-D3(BJ)": 159.4, "ωB97M-V in C-PCM": 163.9}, "energy_without_thermal_terms_by_ωB97M-V_kJ_per_mol": 117.4, "centre": "Ge10", "centre's_charge": 0.68, "centre's_neighbours": [{"atoms": "Ge10–Ge8", "group": "GeH(Ge)(Ge), which leaves", "length_ang": 4.161, "bond_order": 0, "charge": -0.2}, {"atoms": "Ge10–Ge4", "group": "GeH(Ge)(Ge)", "length_ang": 2.443, "bond_order": 0.96, "charge": 0.01, "angle_from_the_leaving_atom": 86}, {"atoms": "Ge10–O14", "group": "OH₂", "length_ang": 1.873, "bond_order": 0.65, "charge": -0.75, "hydrogen_bonds_accepted": 0, "angle_from_the_leaving_atom": 44}, {"atoms": "Ge10–H29", "group": "H", "length_ang": 1.54, "bond_order": 0.95, "charge": -0.08, "angle_from_the_leaving_atom": 82}, {"atoms": "Ge10–H30", "group": "H", "length_ang": 1.542, "bond_order": 0.95, "charge": -0.08, "angle_from_the_leaving_atom": 146}], "other_changing_bonds": [{"atoms": "Ge8–H37", "length_ang": 1.852, "bond_order": 0.53}, {"atoms": "O14–H37", "length_ang": 1.241, "bond_order": 0.39}]}, {"point": "the products' complex", "molecules": "Ge₁₀H₁₈O + 3 H₂O", "free_energy_at_25_C_kJ_per_mol": {"ωB97M-V": 51.0, "PBE0-D3(BJ)": 60.4, "r²SCAN-D4": 53.9, "LC-ωPBE-D3(BJ)": 53.7, "ωB97M-V in C-PCM": 66.2}, "energy_without_thermal_terms_by_ωB97M-V_kJ_per_mol": 6.8, "centre": "Ge10", "centre's_charge": 0.69, "centre's_neighbours": [{"atoms": "Ge10–Ge8", "group": "GeH₂(Ge)(Ge), which leaves", "length_ang": 4.622, "bond_order": 0, "charge": 0.15}, {"atoms": "Ge10–Ge4", "group": "GeH(Ge)(Ge)", "length_ang": 2.44, "bond_order": 0.96, "charge": 0.01}, {"atoms": "Ge10–O14", "group": "OH", "length_ang": 1.841, "bond_order": 0.73, "charge": -0.85, "hydrogen_bonds_accepted": 1}, {"atoms": "Ge10–H29", "group": "H", "length_ang": 1.535, "bond_order": 0.94, "charge": -0.1}, {"atoms": "Ge10–H30", "group": "H", "length_ang": 1.547, "bond_order": 0.93, "charge": -0.1}]}], "barrier": {"at_25_C_kJ_per_mol": {"ωB97M-V": 164.6, "PBE0-D3(BJ)": 165.2, "r²SCAN-D4": 159.3, "LC-ωPBE-D3(BJ)": 189.1, "ωB97M-V in C-PCM": 174.3}, "range_over_the_methods_kJ_per_mol": 29.8, "that_range_as_percent_of_ωB97M-V's_barrier": 18, "by_ωB97M-V_it_runs": "from the separate reactants to held point 1", "its_parts_by_ωB97M-V_kJ_per_mol": {"energy_in_a_vacuum": 216.6, "the_continuum": -89.9, "zero_point_energy": -2.7, "thermal_enthalpy": 2.5, "minus_T_times_entropy": 38.1}, "the_same_rise_by_the_structures'_B3LYP-D4_kJ_per_mol": 175.6}, "rates": [{"celsius": 25, "barrier_by_ωB97M-V_kJ_per_mol": 164.6, "log10_of_the_rate_per_second_in_pure_water": {"ωB97M-V": -16.0, "PBE0-D3(BJ)": -16.1, "r²SCAN-D4": -15.1, "LC-ωPBE-D3(BJ)": -20.3, "ωB97M-V in C-PCM": -17.8}}, {"celsius": 80, "barrier_by_ωB97M-V_kJ_per_mol": 173.0, "log10_of_the_rate_per_second_in_pure_water": {"ωB97M-V": -12.7, "PBE0-D3(BJ)": -12.8, "r²SCAN-D4": -11.9, "LC-ωPBE-D3(BJ)": -16.3, "ωB97M-V in C-PCM": -14.2}}, {"celsius": 160, "barrier_by_ωB97M-V_kJ_per_mol": 185.4, "log10_of_the_rate_per_second_in_pure_water": {"ωB97M-V": -9.4, "PBE0-D3(BJ)": -9.5, "r²SCAN-D4": -8.8, "LC-ωPBE-D3(BJ)": -12.4, "ωB97M-V in C-PCM": -10.6}}], "another_path": {"mechanism": "direct: no adduct of the new group was found to lie on the path", "points": ["the reactants' complex", {"point": "held point 2", "what": "No lower saddle was found for this part, in which Ge10–O11 forms and Ge10–Ge8 breaks. In its place this is the structure relaxed with Ge8–Ge10 held apart, from which DFT falls to the bonded side when it's let go.", "force_left_on_that_bond_eV_per_ang": 0.11, "free_energy_at_25_C_kJ_per_mol": {"ωB97M-V": 164.9, "PBE0-D3(BJ)": 170.1, "r²SCAN-D4": 163.7, "LC-ωPBE-D3(BJ)": 193.4, "ωB97M-V in C-PCM": 175.0}, "energy_without_thermal_terms_by_ωB97M-V_kJ_per_mol": 116.9, "centre": "Ge10", "centre's_charge": 0.67, "centre's_neighbours": [{"atoms": "Ge10–Ge8", "group": "GeH(Ge)(Ge), which leaves", "length_ang": 4.396, "bond_order": 0, "charge": -0.41}, {"atoms": "Ge10–Ge4", "group": "GeH(Ge)(Ge)", "length_ang": 2.443, "bond_order": 0.97, "charge": 0.02, "angle_from_the_leaving_atom": 77}, {"atoms": "Ge10–O11", "group": "OH₂", "length_ang": 1.936, "bond_order": 0.57, "charge": -0.68, "hydrogen_bonds_accepted": 0, "angle_from_the_leaving_atom": 156}, {"atoms": "Ge10–H29", "group": "H", "length_ang": 1.536, "bond_order": 0.96, "charge": -0.07, "angle_from_the_leaving_atom": 61}, {"atoms": "Ge10–H30", "group": "H", "length_ang": 1.538, "bond_order": 0.96, "charge": -0.07, "angle_from_the_leaving_atom": 100}]}, "intermediate 2", "saddle 2", "the products' complex"], "barrier_at_25_C_kJ_per_mol": {"ωB97M-V": 164.9, "PBE0-D3(BJ)": 170.1, "r²SCAN-D4": 163.7, "LC-ωPBE-D3(BJ)": 193.4, "ωB97M-V in C-PCM": 175.0}}, "net_reaction": {"about": "That bond's reaction with the neutral reagent, between separate molecules in the continuum with no explicit water, each at 1 mol/L but for water, which is pure. Against eight measured equilibria, ωB97M-V's net reactions are 28 kJ/mol (109%) too favourable for the four in which HF replaces a borate's OH, and 6 (47%) off on average for the rest.", "smiles": "O + [GeH2]1[GeH]2[GeH2][GeH]3[GeH2][GeH]1[GeH2][GeH]([GeH2]2)[GeH2]3 >> [OH][GeH2][GeH]1[GeH2][GeH]2[GeH2][GeH2][GeH2][GeH]([GeH2]1)[GeH2]2", "free_energy_at_25_C_kJ_per_mol": {"ωB97M-V": 48.0, "PBE0-D3(BJ)": 59.1, "r²SCAN-D4": 50.4, "LC-ωPBE-D3(BJ)": 52.6, "ωB97M-V in C-PCM": 55.0}, "energy_without_thermal_terms_by_ωB97M-V_kJ_per_mol": 24.8}, "starts_in_the_search": 9454, "doubts": ["Some of these results are doubtful; see the notes after them."], "series": ["MH₂–M′ in a ten-atom cage, as on a (100) face, in which what changes is the elements", "GeH₂–Ge on an edge of a ten-atom cage cut from germanium and capped with H, as on a (100) face with each etchant"], "structures_ang": {"the separate cluster": ["Ge -1.566 -1.722 1.579", "Ge -0.397 -2.368 -0.465", "Ge -1.221 -1.020 -2.326", "Ge -0.829 1.345 -1.867", "Ge -1.996 1.979 0.180", "Ge -1.174 0.641 2.050", "Ge 1.222 1.018 2.327", "Ge 2.399 0.383 0.285", "Ge 1.996 -1.979 -0.183", "Ge 1.566 1.723 -1.577", "H -3.085 -1.989 1.428", "H -1.077 -2.589 2.766", "H -0.651 -3.872 -0.757", "H -2.734 -1.277 -2.541", "H -0.509 -1.432 -3.639", "H -1.352 2.201 -3.052", "H -3.522 1.771 0.009", "H -1.782 3.486 0.470", "H -1.921 1.045 3.350", "H 1.754 0.193 3.526", "H 1.493 2.508 2.656", "H 3.922 0.628 0.463", "H 2.546 -2.853 0.972", "H 2.758 -2.403 -1.464", "H 1.837 3.226 -1.313", "H 2.324 1.357 -2.878"], "the reactants' complex": ["Ge -4.026 -1.442 -0.682", "Ge -3.846 0.011 1.273", "Ge -2.888 2.163 0.624", "Ge -0.668 1.813 -0.334", "Ge -0.936 0.410 -2.313", "Ge -1.815 -1.772 -1.664", "Ge -0.350 -2.818 -0.015", "Ge -0.181 -1.409 1.971", "Ge -2.406 -1.074 2.919", "Ge 0.726 0.777 1.379", "O 4.764 2.137 -0.052", "O 2.833 1.987 -2.012", "O 2.796 -0.757 -1.721", "O 4.748 -0.610 0.198", "H -4.983 -0.819 -1.729", "H -4.641 -2.803 -0.271", "H -5.256 0.236 1.885", "H -3.813 2.867 -0.401", "H -2.801 3.095 1.859", "H -0.044 3.175 -0.751", "H -1.944 1.098 -3.271", "H 0.386 0.266 -3.101", "H -1.928 -2.686 -2.915", "H 1.057 -3.050 -0.623", "H -0.899 -4.215 0.370", "H 0.739 -2.093 3.019", "H -3.022 -2.431 3.345", "H -2.308 -0.208 4.201", "H 2.196 0.665 0.922", "H 0.721 1.686 2.635", "H 4.794 1.166 0.136", "H 4.448 2.542 0.770", "H 2.022 2.431 -1.720", "H 2.694 0.217 -1.859", "H 1.940 -1.055 -1.376", "H 3.490 2.148 -1.290", "H 4.385 -0.895 1.050", "H 4.015 -0.753 -0.453"], "held point 1": ["Ge 3.902 -0.479 1.043", "Ge 1.899 -1.634 1.826", "Ge 0.029 -0.067 1.686", "Ge -0.081 1.284 -0.352", "Ge 1.932 1.516 -1.728", "Ge 3.685 -0.148 -1.366", "Ge 3.050 -2.233 -2.486", "Ge 0.706 -2.844 -1.868", "Ge 1.395 -3.580 0.421", "Ge -2.002 0.616 -1.710", "O -3.339 1.910 -1.482", "O -4.131 2.037 0.908", "O -2.306 3.216 2.315", "O -4.057 -0.416 1.718", "H 4.097 0.870 1.783", "H 5.163 -1.328 1.355", "H 2.063 -1.986 3.335", "H -1.298 -0.870 1.784", "H 0.013 0.912 2.888", "H -0.464 2.729 0.087", "H 1.474 1.510 -3.210", "H 2.476 2.946 -1.460", "H 5.001 0.478 -1.916", "H 4.210 -3.240 -2.183", "H 3.231 -1.931 -4.009", "H 0.807 -4.321 -2.492", "H 0.267 -4.335 1.197", "H 2.629 -4.530 0.576", "H -2.762 -0.638 -1.244", "H -1.766 0.579 -3.235", "H -3.812 2.027 -0.087", "H -3.053 2.783 -1.796", "H -3.425 2.529 1.455", "H -4.128 1.067 1.225", "H -1.459 3.058 1.863", "H -2.400 4.182 2.340", "H -3.112 -0.654 1.764", "H -4.431 -1.018 1.055"], "intermediate 1": ["Ge 3.277 -0.828 1.800", "Ge 1.398 -2.006 2.825", "Ge -0.273 -0.340 3.457", "Ge -0.891 1.243 1.695", "Ge 0.961 1.858 0.222", "Ge 2.515 0.060 -0.347", "Ge 1.604 -1.798 -1.659", "Ge -0.545 -2.667 -0.754", "Ge 0.476 -3.670 1.283", "Ge -2.936 0.508 0.579", "O -2.632 -0.135 -1.133", "O -1.987 1.567 -2.828", "O -2.223 3.730 -1.383", "O 0.471 1.295 -3.629", "H 3.796 0.304 2.726", "H 4.468 -1.800 1.593", "H 1.876 -2.664 4.154", "H -1.572 -1.029 3.951", "H 0.250 0.494 4.657", "H -1.336 2.554 2.405", "H 0.420 2.590 -1.030", "H 1.760 2.931 1.011", "H 3.711 0.752 -1.065", "H 2.820 -2.772 -1.806", "H 1.447 -1.252 -3.121", "H -0.508 -4.022 -1.602", "H -0.562 -4.475 2.128", "H 1.634 -4.697 1.061", "H -3.658 -0.648 1.304", "H -3.928 1.654 0.286", "H -2.226 0.806 -2.127", "H -2.031 -0.932 -1.088", "H -1.021 1.449 -3.125", "H -2.052 2.437 -2.309", "H -2.904 3.521 -0.722", "H -1.401 3.809 -0.869", "H 0.776 0.373 -3.526", "H 1.027 1.799 -3.011"], "saddle 1": ["Ge -0.894 -2.302 3.054", "Ge 0.935 -2.026 1.460", "Ge 1.519 0.346 1.391", "Ge -0.345 1.922 1.224", "Ge -2.434 1.210 2.277", "Ge -2.862 -1.188 2.131", "Ge -3.283 -1.925 -0.167", "Ge -1.457 -1.390 -1.770", "Ge 0.229 -2.882 -0.722", "Ge -0.834 2.716 -1.034", "O 2.930 3.361 -0.807", "O 3.285 -0.855 -2.144", "O 2.223 1.540 -2.641", "O -0.173 1.551 -2.353", "H -0.527 -1.717 4.443", "H -1.176 -3.810 3.277", "H 2.202 -2.753 2.001", "H 2.236 0.722 2.716", "H 2.536 0.642 0.265", "H 0.113 3.225 1.940", "H -3.587 2.028 1.640", "H -2.371 1.641 3.766", "H -4.086 -1.473 3.051", "H -3.670 -3.434 -0.029", "H -4.632 -1.246 -0.567", "H -1.935 -2.435 -2.877", "H -0.118 -4.386 -0.480", "H 1.542 -2.971 -1.574", "H -2.332 2.795 -1.387", "H -0.110 4.014 -1.439", "H 2.166 3.960 -0.773", "H 2.924 2.914 0.055", "H 2.634 -1.529 -1.876", "H 3.700 -1.219 -2.942", "H 2.559 2.185 -1.955", "H 2.613 0.642 -2.430", "H -0.551 0.621 -2.229", "H 1.028 1.506 -2.493"], "intermediate 2": ["Ge 3.266 -0.850 1.831", "Ge 1.340 -1.997 2.801", "Ge -0.247 -0.272 3.478", "Ge -0.842 1.285 1.687", "Ge 0.981 1.847 0.156", "Ge 2.584 0.066 -0.329", "Ge 1.732 -1.775 -1.699", "Ge -0.476 -2.559 -0.893", "Ge 0.356 -3.581 1.212", "Ge -2.917 0.509 0.658", "O -2.630 -0.202 -1.090", "O -2.055 1.513 -2.826", "O -2.265 3.755 -1.237", "O 0.532 1.274 -3.727", "H 3.779 0.264 2.782", "H 4.446 -1.839 1.641", "H 1.782 -2.719 4.108", "H -1.560 -0.891 4.021", "H 0.348 0.572 4.635", "H -1.300 2.617 2.345", "H 0.397 2.489 -1.124", "H 1.744 2.987 0.884", "H 3.800 0.780 -0.989", "H 2.916 -2.792 -1.758", "H 1.670 -1.239 -3.169", "H -0.502 -3.916 -1.725", "H -0.782 -4.295 2.006", "H 1.437 -4.697 1.044", "H -3.581 -0.707 1.327", "H -3.956 1.590 0.314", "H -2.348 0.497 -1.830", "H -1.951 -0.977 -1.078", "H -1.122 1.423 -3.143", "H -2.092 2.359 -2.317", "H -2.953 3.520 -0.593", "H -1.445 3.767 -0.717", "H 0.876 0.374 -3.584", "H 1.038 1.818 -3.102"], "saddle 2": ["Ge -0.819 -2.365 2.905", "Ge 1.012 -2.036 1.321", "Ge 1.599 0.336 1.360", "Ge -0.243 1.935 1.177", "Ge -2.254 1.244 2.381", "Ge -2.761 -1.125 2.097", "Ge -3.293 -1.686 -0.225", "Ge -1.433 -1.423 -1.826", "Ge 0.261 -2.906 -0.835", "Ge -0.900 2.634 -1.070", "O 2.795 3.431 -0.895", "O 3.412 -0.953 -1.931", "O 2.225 1.426 -2.746", "O -0.365 1.423 -2.396", "H -0.430 -1.884 4.326", "H -1.146 -3.876 3.024", "H 2.275 -2.791 1.828", "H 2.227 0.632 2.749", "H 2.695 0.689 0.327", "H 0.263 3.259 1.815", "H -3.433 2.132 1.909", "H -2.045 1.555 3.885", "H -3.984 -1.442 3.006", "H -3.869 -3.133 -0.191", "H -4.508 -0.797 -0.620", "H -1.966 -2.310 -3.018", "H -0.188 -4.372 -0.564", "H 1.508 -3.064 -1.760", "H -2.422 2.654 -1.301", "H -0.259 3.954 -1.544", "H 2.021 4.016 -0.943", "H 2.711 2.996 -0.031", "H 3.536 -0.814 -0.977", "H 2.773 -1.686 -1.978", "H 2.506 2.109 -2.094", "H 2.643 0.584 -2.449", "H -0.788 0.274 -2.193", "H 0.642 1.378 -2.523"], "the products' complex": ["Ge -2.587 0.913 2.737", "Ge -2.344 2.668 1.060", "Ge -2.741 1.741 -1.159", "Ge -1.120 -0.025 -1.619", "Ge -1.318 -1.776 0.066", "Ge -0.980 -0.871 2.305", "Ge 1.291 -0.016 2.608", "Ge 1.404 2.424 2.637", "Ge -0.083 3.598 1.098", "Ge 1.161 0.840 -1.698", "O 1.447 -4.264 -2.080", "O 0.966 -2.296 -3.949", "O 2.837 -2.464 -0.548", "O 2.278 -0.490 -2.310", "H -2.358 1.498 4.153", "H -4.031 0.352 2.711", "H -3.363 3.805 1.337", "H -4.166 1.143 -1.266", "H -2.633 2.851 -2.234", "H -1.405 -0.620 -3.025", "H -2.738 -2.391 -0.027", "H -0.316 -2.921 -0.205", "H -1.202 -2.014 3.333", "H 2.238 -0.578 1.525", "H 1.838 -0.526 3.967", "H 1.028 2.880 4.069", "H 0.498 3.582 -0.335", "H -0.140 5.088 1.526", "H 1.777 1.191 -0.337", "H 1.336 2.027 -2.675", "H 0.625 -4.493 -1.620", "H 1.931 -3.675 -1.446", "H 0.036 -2.029 -3.877", "H 1.064 -3.050 -3.316", "H 2.656 -1.684 -1.138", "H 2.426 -2.230 0.299", "H 2.867 2.879 2.404", "H 1.821 -1.066 -2.970"], "held point 2": ["Ge -3.325 -0.553 -2.217", "Ge -3.684 1.156 -0.512", "Ge -2.290 0.624 1.426", "Ge -0.094 -0.363 0.964", "Ge 0.406 -1.230 -1.269", "Ge -1.031 -0.338 -3.029", "Ge -0.456 1.999 -3.501", "Ge -0.516 3.433 -1.449", "Ge -3.013 3.359 -1.352", "Ge 1.687 1.179 1.615", "O 3.111 0.070 2.317", "O 2.191 -3.484 1.880", "O 2.340 -1.710 4.014", "O 3.829 -1.685 0.577", "H -3.585 -1.977 -1.658", "H -4.332 -0.355 -3.380", "H -5.159 1.086 -0.016", "H -2.049 1.893 2.283", "H -3.007 -0.388 2.359", "H 0.088 -1.520 1.981", "H 1.899 -0.924 -1.568", "H 0.299 -2.775 -1.180", "H -0.838 -1.269 -4.263", "H -1.371 2.388 -4.710", "H 0.964 1.915 -4.152", "H -0.471 4.799 -2.296", "H -3.628 4.378 -0.338", "H -3.852 3.595 -2.651", "H 2.479 1.890 0.509", "H 1.455 2.098 2.826", "H 2.811 -0.559 3.066", "H 3.462 -0.568 1.594", "H 2.387 -4.433 1.927", "H 1.295 -3.425 1.508", "H 2.281 -2.457 3.373", "H 3.023 -1.968 4.653", "H 3.412 -1.460 -0.272", "H 3.280 -2.423 0.939"]}, "notes_on_the_results": {"doubts": ["The highest point of the climb is held point 1, and no saddle, so the barrier is only a rough one."]}, "run_times": ["search by a learned potential (OrbMol-v2) plus a model of solvation (38 atoms): 688 s on 32 vCPUs (AMD EPYC).", "convergence of saddles, with the descents to their ends, by B3LYP-D4 in C-PCM water, in PySCF, 4 runs (38 atoms): 3,384 to 7,287 s each on 32 vCPUs (AMD EPYC).", "relaxation of the lowest candidates by B3LYP-D4 in C-PCM water, in PySCF, 5 runs (29 to 38 atoms): 1,672 to 4,453 s each on 32 vCPUs (AMD EPYC, Intel Xeon).", "vibrations by B3LYP-D4 in C-PCM water, in PySCF, 28 runs (26 to 38 atoms): 1,278 to 4,029 s each on 32 vCPUs (AMD EPYC, Intel Xeon).", "search by a learned potential (OrbMol-v2) plus a model of solvation, 3 runs (12 to 29 atoms): 34 to 633 s each on 16 vCPUs (AMD EPYC).", "relaxation of the lowest candidates by B3LYP-D4 in C-PCM water, in PySCF (26 atoms): 186 s on 16 vCPUs (AMD EPYC).", "relaxation of the lowest candidates by B3LYP-D4 in C-PCM water, in PySCF, 2 runs (3 to 12 atoms): 17 to 133 s each on 4 vCPUs (AMD EPYC).", "vibrations by B3LYP-D4 in C-PCM water, in PySCF, 2 runs (3 to 12 atoms): 7 to 235 s each on 4 vCPUs (AMD EPYC, Intel Xeon).", "search by a learned potential (OrbMol-v2) plus a model of solvation (3 atoms): 10 s on 4 vCPUs (AMD EPYC).", "def2-TZVPD single points in PySCF, in four functionals in SMD water, and in ωB97M-V also in C-PCM and a vacuum, 9 runs (29 to 38 atoms): 1,024 to 2,444 s each on 16 vCPUs (AMD EPYC, Intel Xeon).", "def2-TZVPD single points in PySCF, in four functionals in SMD water, and in ωB97M-V also in C-PCM and a vacuum (26 atoms): 1,118 s on 8 vCPUs (AMD EPYC).", "def2-TZVPD single points in PySCF, in four functionals in SMD water, and in ωB97M-V also in C-PCM and a vacuum, 2 runs (3 to 12 atoms): 18 to 81 s each on 4 vCPUs (AMD EPYC)."]}